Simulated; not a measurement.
{"formula": "AgCuCl6", "space_group": "P-1", "property": "electric field gradients and quadrupole couplings", "method": {"name": "r²SCAN+rVV10", "program": "dft", "known_error": "In our tests on 74 crystals, none a known magnet or with a U, 83 quadrupole couplings lay typically 10% from the measured ones, but small ones can be far off, and in four salts with nearly degenerate d orbitals Fe's Mössbauer splittings were mostly 1.6 to 3 times too large."}, "notes": ["The gradients are for atoms at rest. Vzz is the tensor's principal value of largest size. A coupling is the size of eQVzz/h, for the isotope's tabulated quadrupole moment Q (Stone, IAEA, INDC(NDS)-0833, 2021). A site's number counts its element's sites in the structure's order.", "The gradients are those of the magnetic state, whose order, uneven filling of the orbitals or slight distortion can give a site a gradient or an asymmetry that the structure's symmetry forbids. Where it makes a site's atoms differ, the largest is given. An NQR line leaves out the hyperfine field of that order, which would split it.", "The remaining notes are on the crystal's structure and ground state.", "r²SCAN binds monovalent Cu in halides too weakly against divalent Cu and the metal, by 0.3 to 0.5 eV for each Cu atom in our tests against measurement. So it makes the real CuCl, CuBr and CuI unstable, and halides with less Cu too stable.", "Without a U, the gap in r²SCAN+rVV10 of a compound with moments on an open d shell can be several times too narrow.", "r²SCAN+rVV10 can choose the wrong magnetic order, or give one to a crystal that really has none."], "values": {"sites": {"Ag": {"Vzz_1e21_V_per_m2": -1.91, "asymmetry": 0.43}, "Cu": {"Vzz_1e21_V_per_m2": -10.0, "asymmetry": 0.02, "Vzz_axis": "at 88° to its shortest bond (to Cl)", "isotope": "63Cu", "quadrupole_coupling_size_MHz": 53.4, "highest_NQR_line_MHz": 26.7}, "Cl1": {"Vzz_1e21_V_per_m2": -14.5, "asymmetry": 0.27, "isotope": "35Cl", "quadrupole_coupling_size_MHz": 28.7, "highest_NQR_line_MHz": 14.5}, "Cl2": {"Vzz_1e21_V_per_m2": -14.4, "asymmetry": 0.26, "isotope": "35Cl", "quadrupole_coupling_size_MHz": 28.4, "highest_NQR_line_MHz": 14.4}, "Cl3": {"Vzz_1e21_V_per_m2": 55.1, "asymmetry": 0.09, "isotope": "35Cl", "quadrupole_coupling_size_MHz": 109, "highest_NQR_line_MHz": 54.5}}}, "structure": {"cell": {"a": 5.947, "b": 6.76, "c": 6.318, "alpha": 108.47, "beta": 113.03, "gamma": 101.07}, "sites": [["Ag", "1a", 0, 0, 0], ["Cu", "1c", 0, 0.5, 0], ["Cl", "2i", 0.0874, 0.2176, 0.7816], ["Cl", "2i", 0.2051, 0.7326, 0.8848], ["Cl", "2i", 0.4766, 0.3741, 0.549]], "relaxed_in": "r²SCAN+rVV10", "starting_structure": "a calculated one from the Alexandria database"}, "ground_state": {"method": "r²SCAN+rVV10", "program": "dft", "energy_above_hull_meV_per_atom": 55, "magnetic_order": "antiferromagnetic"}, "notes_on_the_results": {"notes": ["By Löwdin's projections, Cu's d orbitals hold 9.43 electrons, and dxy + dx²−y² − (dxz + dyz)/2 − dz² is −0.50, with z along the axis of Vzz. These counts move charge from anions to cations, so they compare only between sites with like neighbours, and to about 0.03 electron. A positive imbalance makes Vzz more positive, but uneven p orbitals, which aren't counted, often outweigh it."]}, "run_times": {"this_property": ["r²SCAN+rVV10 single point with electric field gradients (16 atoms, 120 k-points, spin-polarised): 67 s on 16 vCPUs (Intel Xeon).", "r²SCAN+rVV10 single point (16 atoms, 120 k-points, spin-polarised): 1.8 min on 16 vCPUs (Intel Xeon).", "Together these used 46 vCPU-minutes."]}}